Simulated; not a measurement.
{"formula": "Mg10AuBi4", "space_group": "I4/m", "property": "plasma frequency and Fermi velocity", "method": {"name": "r²SCAN+rVV10", "program": "The DFT code and BoltzTraP2 26.3.1", "known_error": "In our tests on 28 metals, its plasma frequencies missed the measured ones by 13% in the median and were mostly too high, most of all in the magnets Fe and FeSn, at 1.7 and 2.6 times the measured."}, "notes": ["BoltzTraP2 interpolated the bands from 537 irreducible k-points. The sums over the Fermi surface are at 300 K, without spin–orbit coupling. The plasma frequency is Drude's, unscreened. All electrons are taken to have one mean free path λ, which isn't calculated. Correlations that make electrons heavier are left out."], "values": {"plasma_frequency_eV": 3.17, "rms_fermi_velocity_1e5_m_per_s": 5.86, "resistivity_times_mean_free_path_1e-16_ohm_m2": 30.1, "lowest_plasma_frequency_eV": 3.13, "highest_plasma_frequency_eV": 3.19, "resistivity_times_mean_free_path_along_best_axis_1e-16_ohm_m2": 29.6, "resistivity_times_mean_free_path_along_worst_axis_1e-16_ohm_m2": 30.3}, "structure": {"cell": {"a": 10.872, "c": 6.771}, "sites": [["Mg", "4d", 0, 0.5, 0.25], ["Mg", "16i", 0.089, 0.1807, 0.2287], ["Au", "2a", 0, 0, 0], ["Bi", "8h", 0.1989, 0.3981, 0]], "relaxed_in": "r²SCAN+rVV10", "starting_structure": "a calculated one from the Alexandria database"}, "ground_state": {"method": "r²SCAN+rVV10", "program": "dft", "energy_above_hull_meV_per_atom": 39, "magnetic_order": "none"}, "notes_on_the_results": {"notes": ["The plasma frequency is 3.19 eV in the ab plane and 3.13 along c, with a root mean square of 3.17. On their own k-mesh, these sums have 0.30 states per eV and atom at the Fermi level.", "The resistivity times λ is 30.3 × 10⁻¹⁶ Ω m² in the ab plane and 29.6 along c, with a harmonic mean of 30.1.", "The remaining notes are on the crystal's structure and ground state.", "The ground state's Fermi level lies about 0.5 eV above a gap of about 0.5 eV, with 1 electron between them for every 15 atoms."]}, "run_times": {"this_property": ["r²SCAN+rVV10 single point with band energies, 7 runs (15 atoms, 108 k-points): from 8 s (bands at 31 k-points) to 33 s (bands at 537 k-points) on 16 vCPUs (AMD EPYC), summing to 2.6 min.", "BoltzTraP2, band interpolation and Boltzmann transport, 4 runs (15 atoms): from 3 s (4 bands, 31 irreducible k-points) to 5 s (5 bands, 537 irreducible k-points) on 4 vCPUs (AMD EPYC), summing to 14 s.", "Together these used 42 vCPU-minutes."]}}